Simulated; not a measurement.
{"formula": "Sc6CoAl2", "space_group": "P-62m", "property": "surface energy and work function", "of": {"face": "(1 0 -1 0)", "termination": "Sc, with Al at 0.42 Å beneath it as cut"}, "method": {"name": "r²SCAN on a slab", "program": "dft", "known_error": "In our r²SCAN tests on four faces of Fe and Ni, work functions were 0.25 to 1.0 eV too low, and Fe's mean surface energy matched measurement; other magnets' are untested."}, "notes": ["The slab was started in the crystal's magnetic order, and no other was tried at the face.", "The surface stress is rough: in our test on one face of a metal, it went from 0.8 to 1.9 N/m with the mesh and the thickness.", "The moments are sizes, for each element's outermost atoms, however deep those lie. Each is within a sphere whose radius is about 0.4 of its atom's shortest bond, so a change in that bond at the face changes the value by that alone.", "The cut breaks 22.1 Sc–Al (2.99 to 3.08 Å) and 14.7 Sc–Sc (3.34 Å) bonds per nm², for the two new faces together.", "The slab is bare and stoichiometric. A learned potential (PET-OMat) chose its cut and starting positions, from which r²SCAN relaxed it. A reconstruction may have been missed, and no other thickness was tried.", "The remaining notes are on the crystal's structure and ground state.", "r²SCAN puts the magnetic metals Cr, Fe and Co too low in energy beside many of their compounds, so one that has been made can seem unstable, most of all where that element is among its competing phases.", "r²SCAN can give a metal moments that are too large, or that the real one lacks, and can choose the wrong order."], "values": {"surface_energy_J_per_m2": 1.34, "work_function_eV": 3.71, "tensile_surface_stress_averaged_over_directions_N_per_m": 0.3, "outer_atoms_move_out_from_slab_middle_A": {"Sc": -0.19}, "moment_within_spheres_of_topmost_atoms_μB": {"Co": 0.93}, "their_moment_within_spheres_in_the_crystal_μB": {"Co": 1.02}}, "structure": {"cell": {"a": 8.013, "c": 3.393}, "sites": [["Sc", "3f", 0.394, 0, 0], ["Sc", "3g", 0.753, 0, 0.5], ["Co", "1a", 0, 0, 0], ["Al", "2d", "1/3", "2/3", 0.5]], "relaxed_in": "r²SCAN", "starting_structure": "a calculated one from the Open Quantum Materials Database", "slab": {"atoms": 18, "thickness_A": 13.9, "surface_cell": {"a": 3.39, "b": 8.01, "gamma": 90.0}}}, "ground_state": {"method": "r²SCAN", "program": "dft", "energy_above_hull_meV_per_atom": 37, "magnetic_order": "ferromagnetic"}, "run_times": {"this_property": ["The learned potential PET-OMat, first guess at the structure, which DFT may not use (9 atoms): 13 s on 4 vCPUs (AMD EPYC).", "The learned potential PET-OMat, screening and relaxations of candidate slabs, 3 runs (at most 96 atoms): from 42 s (1 face) to 3.4 min (8 faces) on 16 vCPUs (AMD EPYC), summing to 5.0 min.", "r²SCAN relaxation in a fixed cell, 4 runs (spin-polarised, cell with vacuum, 5 steps): from 54 s (18 atoms, 55 k-points) to 1.8 min (27 atoms, 25 k-points) on 16 vCPUs, summing to 6.0 min.", "r²SCAN single point, 6 runs (spin-polarised): from 18 s (9 atoms, 980 k-points) to 5.6 min (27 atoms, 64 k-points, cell with vacuum) on 16 vCPUs, summing to 12 min.", "Together these used 6.2 vCPU-hours.", "These runs were for 3 cuts of its faces together."]}}